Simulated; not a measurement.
{"formula": "ZnInGaTe3S", "space_group": "P1", "property": "effective masses", "method": {"name": "r²SCAN+rVV10 without spin–orbit coupling or phonons, as the bare bands' conductivity masses, averaged over each edge's carriers at 300 K", "program": "The DFT code and BoltzTraP2 26.3.1", "known_error": "In our tests against HSE06 with spin–orbit coupling, r²SCAN's mean masses were 8% off for the electrons of 12 semiconductors and 13% off for the holes of nine, which were mostly too light."}, "notes": ["A carrier's mass is the harmonic mean over directions.", "The distance to the next band is the least at one k-point, among the states within 0.1 eV of the edge.", "Spin–orbit coupling on its heavy atoms can change the masses markedly.", "Coordinates of k are in the reciprocal axes of the conventional cell.", "The remaining notes are on the crystal's structure and ground state.", "The gap in r²SCAN+rVV10 is typically 20 to 30% too narrow, by our tests.", "With spin–orbit coupling a gap in r²SCAN+rVV10 is usually too narrow, so it needn't be nearer the real one than the gap without."], "structure": {"cell": {"a": 5.995, "b": 6.001, "c": 7.109, "alpha": 113.42, "beta": 114.85, "gamma": 91.76}, "sites": [["Zn", "1a", 0, 0, 0], ["In", "1a", 0.4643, 0.4659, 0.9935], ["Ga", "1a", 0.6971, 0.2379, 0.473], ["Te", "1a", 0.0894, 0.6189, 0.7099], ["Te", "1a", 0.581, 0.062, 0.7119], ["Te", "1a", 0.8795, 0.8778, 0.2706], ["S", "1a", 0.3517, 0.3422, 0.2478]], "relaxed_in": "r²SCAN+rVV10", "starting_structure": "a calculated one from the Open Quantum Materials Database"}, "values": {"electron_mass_mₑ": 0.23, "electron_masses_by_direction_mₑ": {"at 11° from [11−1]": 0.18, "at 18° from [101]": 0.22, "at 24° from [011]": 0.36}, "electron_density_of_states_mass_mₑ": 0.26, "effective_density_of_conduction_states_at_300_K_per_cm3": 3.4e+18, "conduction_bottom_at": "zone-boundary point k = (0.5, 0.5, −0.5)", "distance_to_the_next_conduction_band_eV": 0.7, "hole_mass_mₑ": 0.56, "hole_masses_by_direction_mₑ": {"at 7° from [11−1]": 0.27, "at 22° from the normal to the bc plane": 0.76, "at 24° from [011]": 2.8}, "hole_density_of_states_mass_mₑ": 1.2, "effective_density_of_valence_states_at_300_K_per_cm3": 3.4e+19, "valence_top_at": "Γ", "distance_to_the_next_valence_band_eV": 0.02}, "ground_state": {"method": "r²SCAN+rVV10", "program": "dft", "energy_above_hull_meV_per_atom": 39, "magnetic_order": "none"}, "run_times": {"this_property": ["r²SCAN+rVV10 single point with band energies, 5 runs (7 atoms, 4×4×4 k-mesh): from 15 s (bands at 320 k-points) to 19 s (bands at 269 k-points) on 16 vCPUs (AMD EPYC), summing to 81 s.", "r²SCAN+rVV10 single point with band energies (7 atoms, 4×4×4 k-mesh, bands at 1 k-point): 13 s on 4 vCPUs (AMD EPYC).", "BoltzTraP2, band interpolation and Boltzmann transport (7 atoms, 4 bands, 672 irreducible k-points): 10 s on 4 vCPUs (Intel Xeon).", "Together these used 23 vCPU-minutes."]}}